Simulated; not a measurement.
{"formula": "MnNi2", "space_group": "I4_1/amd", "property": "electric field gradients and quadrupole couplings", "method": {"name": "r²SCAN", "program": "our DFT code", "known_error": "In our tests on 74 crystals, none a known magnet or with a U, 83 quadrupole couplings lay typically 10% from the measured ones, but small ones can be far off, and in four salts with nearly degenerate d orbitals Fe's Mössbauer splittings were mostly 1.6 to 3 times too large."}, "notes": ["The gradients are for atoms at rest. Vzz is the tensor's principal value of largest size. A coupling is the size of eQVzz/h, for the isotope's tabulated quadrupole moment Q (Stone, IAEA, INDC(NDS)-0833, 2021). A site's number counts its element's sites in the structure's order.", "The gradients are those of the magnetic state, whose order, uneven filling of the orbitals or slight distortion can give a site a gradient or an asymmetry that the structure's symmetry forbids. Where it makes a site's atoms differ, the largest is given. An NQR line leaves out the hyperfine field of that order, which would split it.", "The remaining notes are on the crystal's structure and ground state.", "r²SCAN can give a metal moments that are too large, or that the real one lacks, and can choose the wrong order.", "r²SCAN's large moments on Mn made several metals' volumes over 5% too large in our tests."], "caution": "Some of these results are doubtful; see the notes after them.", "structure": {"origin_choice": 2, "cell": {"a": 3.547, "c": 21.95}, "sites": [["Mn", "8e", 0, 0.25, 0.2954], ["Ni", "8e", 0, 0.25, 0.125], ["Ni", "8e", 0, 0.25, 0.793]], "relaxed_in": "r²SCAN", "starting_structure": "a calculated one from the Alexandria database"}, "values": {"sites": {"Mn": {"Vzz_1e21_V_per_m2": -0.18, "asymmetry": 0.06, "Vzz_axis": "at right angles to c", "isotope": "55Mn", "quadrupole_coupling_size_MHz": 1.43, "highest_NQR_line_MHz": 0.429}, "Ni1": {"Vzz_1e21_V_per_m2": 0.47, "asymmetry": 0.15, "isotope": "61Ni", "quadrupole_coupling_size_MHz": 1.84, "highest_NQR_line_MHz": 0.921}, "Ni2": {"Vzz_1e21_V_per_m2": -0.5, "asymmetry": 0.27, "isotope": "61Ni", "quadrupole_coupling_size_MHz": 1.95, "highest_NQR_line_MHz": 0.986}}}, "ground_state": {"method": "r²SCAN", "program": "our DFT code", "energy_above_hull_meV_per_atom": 40, "magnetic_order": "ferromagnetic", "kind_of_order_is_decided_in_this_method": false}, "notes_on_the_results": {"notes": ["At Mn, a coarser mesh of k-points changes the gradient by 6%.", "Among the atoms of Mn, Vzz lies along 2 different directions.", "By Löwdin's projections, Mn's d orbitals hold 5.71 electrons, and dxy + dx²−y² − (dxz + dyz)/2 − dz² is 0.00, with z along the axis of Vzz. These counts move charge from anions to cations, so they compare only between sites with like neighbours, and to about 0.03 electron. A positive imbalance makes Vzz more positive, but uneven p orbitals, which aren't counted, often outweigh it.", "The gradient at Ni1 and Ni2 is less sure than the known error says. In our repeats of gradients over 0.3 × 10²¹ V/m² that passed our other checks, our DFT code's and VASP's sizes differed by over a quarter at 17 of 48 sites of Ni and 12 of 44 of Ir, against 4% of all others.", "At Ni1 and Ni2, a coarser mesh of k-points may change the gradient by up to a quarter, or by 0.04 × 10²¹ V/m² where it is small.", "The remaining notes are on the crystal's structure and ground state.", "The magnetic order is undecided, since the lowest states are too close to rank with confidence."]}, "run_times": {"this_property": ["Our DFT code, r²SCAN single point with electric field gradients, 2 runs (12 atoms, spin-polarised): 36 s (675 k-points) and 66 s (1,323 k-points) on 16 vCPUs (AMD EPYC).", "Our DFT code, r²SCAN single point (12 atoms, 675 k-points, spin-polarised): 41 s on 16 vCPUs (AMD EPYC).", "Together these used 38 vCPU-minutes."]}}